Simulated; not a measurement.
{"formula": "Ag2CuF4", "space_group": "Cmmm", "property": "electronic permittivity and Born charges", "method": {"name": "HSE06 perturbation theory, with the ions held, on the structure from r²SCAN, in its magnetic order", "program": "dft", "known_error": "In our tests of HSE06 on 15 magnetic insulators, beside four in which it gave no value or didn't finish, the electronic permittivity was typically 6% from the measured one, and no crystal's mean error was much over 10%, except in two compounds of Eu, whose values were 20 and 51% too high."}, "notes": ["The indices and the reflectance, at normal incidence, hold well below the gap and above the vibrations, and the polarisability is by Clausius and Mossotti's relation. A single permittivity is a mean over directions, and the single index and the reflectance follow from the mean electronic permittivity. The principal indices are listed lowest first, and the birefringence is their spread.", "Tensors have x along a and y in the plane of a and b, and a Born tensor is that of the atom at its site's listed position, with a row for each direction of the field. An element's sites are numbered in the structure's order.", "The remaining notes are on the crystal's structure and ground state.", "r²SCAN can choose the wrong magnetic order, or give one to a crystal that really has none."], "caution": "Some of these results are doubtful; see the notes after them.", "values": {"electronic_permittivity": 2.49, "refractive_index": 1.58, "principal_refractive_indices": [1.552, 1.573, 1.609], "birefringence": 0.057, "reflectance_below_the_gap": 0.05, "electronic_polarisability_Å3_per_formula_unit": 8.9, "electronic_permittivity_tensor": [[2.41, 0, 0], [0, 2.47, 0], [0, 0, 2.59]], "born_charges_e": [{"site": "Ag", "mean": 1.35, "tensor": [[1.44, -0.48, 0], [-0.51, 1.43, 0], [0, 0, 1.16]]}, {"site": "Cu", "mean": 1.97, "tensor": [[1.6, 0, 0], [0, 2.12, 0], [0, 0, 2.2]]}, {"site": "F1", "mean": -1.16, "tensor": [[-0.97, 0, 0], [0, -1.33, 0], [0, 0, -1.18]]}, {"site": "F2", "mean": -1.17, "tensor": [[-1.27, 0, 0], [0, -1.16, 0], [0, 0, -1.09]]}]}, "structure": {"cell": {"a": 7.73, "b": 9.195, "c": 3.159}, "sites": [["Ag", "4e", 0.25, 0.25, 0], ["Cu", "2c", 0.5, 0, 0.5], ["F", "4g", 0.3196, 0, 0], ["F", "4j", 0, 0.2955, 0.5]], "relaxed_in": "r²SCAN", "starting_structure": "a calculated one from the Alexandria database"}, "ground_state": {"method": "r²SCAN", "program": "dft", "energy_above_hull_meV_per_atom": 60, "magnetic_order": "antiferromagnetic", "kind_of_order_is_decided_in_this_method": false}, "notes_on_the_results": {"notes": ["Where the gap without exact exchange is narrow or closed, as it is here, HSE06's electronic permittivity can be far off.", "The structure's stability wasn't tested in HSE06. In r²SCAN a vibration at Γ is imaginary, at 202i cm⁻¹.", "The remaining notes are on the crystal's structure and ground state.", "The crystal lies 60 meV per atom above another structure of this formula, one from our own calculations in space group P2_1/c.", "The magnetic order is undecided, since the lowest states are too close to rank with confidence.", "The gap depends on the order: in r²SCAN and on the same k-points, another state, with a net moment of 1.0 μB per formula unit, has a gap that is 0.11 eV narrower.", "Without a U, the gap in r²SCAN of a compound with moments on an open d shell can be several times too narrow."]}, "run_times": {"this_property": ["HSE06 single point (14 atoms, 40 k-points, spin-polarised): 46 s on 16 vCPUs (Intel Xeon).", "HSE06 DFPT permittivity and Born charges with their ground state (14 atoms, 40 k-points, further k-points of its own for the field's response, spin-polarised): 7.3 min on 32 vCPUs (Intel Xeon).", "Together these used 4.1 vCPU-hours."]}}